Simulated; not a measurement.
{"formula": "Cr3Fe", "space_group": "P2/m", "property": "Mössbauer parameters", "of": {"nucleus": "57Fe"}, "method": {"name": "r²SCAN", "program": "dft", "known_error": ""}, "notes": ["The parameters are for atoms at rest. Velocities are for the γ ray of 14.41 keV. The splitting has the sign of eQVzz, for the excited level's tabulated quadrupole moment Q of +160 mb (Stone, IAEA, INDC(NDS)-0833, 2021).", "The isomer shift is against α-iron, at room temperature, from the density at the nucleus by a straight line that is fitted to the measured shifts of 37 sites. A negative field opposes the moment. The field's orbital and dipolar parts are left out. It isn't given as a value for a metal that is under two thirds Fe or has a platinum metal, since in our tests it was 8 to 20 T too small in FeNi, FePt and FeRh, so a small one can even have the wrong sign.", "The gradients are those of the magnetic state, whose order, uneven filling of the orbitals or slight distortion can give a site a gradient or an asymmetry that the structure's symmetry forbids.", "The remaining notes are on the crystal's structure and ground state.", "r²SCAN puts the magnetic metals Cr, Fe and Co too low in energy beside many of their compounds, so one that has been made can seem unstable, most of all where that element is among its competing phases.", "r²SCAN can give a metal moments that are too large, or that the real one lacks, and can choose the wrong order."], "caution": "The crystal's structure or ground state is in some doubt; see the notes after the results.", "structure": {"cell": {"a": 2.507, "b": 4.119, "c": 4.843, "beta": 99.99}, "sites": [["Cr", "1a", 0, 0, 0], ["Cr", "2n", 0.2383, 0.5, 0.7463], ["Fe", "1g", 0.5, 0, 0.5]], "relaxed_in": "r²SCAN", "starting_structure": "a calculated one from the Alexandria database"}, "values": {"sites": {"Fe": {"isomer_shift_mm_per_s": -0.11, "quadrupole_splitting_mm_per_s": -0.09, "Vzz_1e21_V_per_m2": -0.52, "asymmetry": 0.43, "Vzz_axis": "towards a neighbouring Cr", "contact_hyperfine_field_T": null, "spin_moment_in_atomic_sphere_μB": 0.57}}}, "ground_state": {"method": "r²SCAN", "program": "dft", "energy_above_hull_meV_per_atom": 199, "magnetic_order": "antiferromagnetic"}, "notes_on_the_results": {"notes": ["At Fe the calculation gives a contact hyperfine field of +4.1 T.", "By Löwdin's projections, Fe's d orbitals hold 6.77 electrons, and dxy + dx²−y² − (dxz + dyz)/2 − dz² is −0.02, with z along the axis of Vzz. These counts move charge from anions to cations, so they compare only between sites with like neighbours, and to about 0.03 electron. A positive imbalance makes Vzz more positive, but uneven p orbitals, which aren't counted, often outweigh it.", "The remaining notes are on the crystal's structure and ground state.", "Another structure of this formula, one from Alexandria in space group Cmmm, lies 23 meV per atom below the crystal."]}, "run_times": {"this_property": ["r²SCAN single point with electric field gradients, 2 runs (8 atoms, spin-polarised): 44 s (1,936 k-points) and 4.1 min (3,840 k-points) on 16 vCPUs.", "r²SCAN single point (8 atoms, 864 k-points, spin-polarised): 24 s on 16 vCPUs (AMD EPYC).", "Together these used 83 vCPU-minutes."]}}